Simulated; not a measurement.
{"formula": "InN", "space_group": "P6_3mc", "property": "the elastic constants, and the bulk, shear and Young's moduli, in a hybrid", "method": {"name": "small strains in a hybrid, starting from the crystal as relaxed in B3LYP", "program": "dft", "run_in": "B3LYP", "as_run": ["The DFT code strained the relaxed crystal in B3LYP. Its stresses are corrected for a coarse k-mesh by runs of r²SCAN. r²SCAN has next to no gap there, so that correction is rough. With unscreened exchange a metal's shear constants may be further off."], "in_general": "The crystal is strained slightly along each independent direction, in the hybrid that relaxed it and its own magnetic order. Each cell's atoms are relaxed on a coarse k-mesh, and r²SCAN's change of stress on a fine one corrects for that, except in a magnetic or correlated insulator, or where a strain nearly closes r²SCAN's gap. The moduli are Hill's means at 0 K. The DFT code relaxes the crystal and each strained cell's atoms, and gives the stresses. Our own scripts combine them and fit the constants."}, "caution": "Some of these results are doubtful; see the notes after them.", "values": {"bulk_modulus_in_GPa": 130, "shear_modulus_in_GPa": 62, "Young's_modulus_in_GPa": 161}, "structure": {"cell": {"a": 3.575, "c": 5.779}, "sites": [["In", "2b", "1/3", "2/3", 0], ["N", "2b", "1/3", "2/3", 0.3788]], "relaxed_in": "B3LYP", "starting_structure": "a measured one from the Crystallography Open Database"}, "notes_on_the_results": {"notes": ["The DFT code strained the relaxed crystal in B3LYP. Its stresses are corrected for a coarse k-mesh by runs of r²SCAN. r²SCAN has next to no gap there, so that correction is rough. With unscreened exchange a metal's shear constants may be further off.", "Elastic constants in GPa (atoms relaxed under strains of about 2%, x along a and y in the plane of a and b): C₁₁ = 221, C₁₂ = 95.5, C₁₃ = 76.7, C₃₃ = 228, C₄₄ = 55.5.", "A polycrystal, by Hill's mean: bulk modulus 130 GPa, shear modulus 62.4 GPa, Young's modulus 161 GPa, Poisson's ratio 0.29.", "With 700 k-points on the coarse mesh in place of 486, the bulk and shear moduli are 130 and 62.4 GPa, and single strains' stiffnesses move by up to 1%.", "Held at the hybrid's lattice and not its own, and with its atoms relaxed, r²SCAN gives a bulk modulus of 124 GPa and a shear modulus of 57.7 GPa."], "on_the_method": {"caveats": ["With 700 k-points on the coarse mesh in place of 486, the bulk and shear moduli are 130 and 62.4 GPa, and single strains' stiffnesses move by up to 1%."]}}, "run_times": {"this_calculation": ["r²SCAN relaxation in a fixed cell for the elastic constants, 5 runs (4 atoms, 5,733 k-points): from 7 s (2 steps) to 2.0 min (4 steps) on 16 vCPUs, summing to 3.1 min.", "B3LYP relaxation in a fixed cell for the elastic constants, 4 runs (4 atoms, 486 k-points): from 43 s (3 steps) to 3.2 min (4 steps) on 16 vCPUs, summing to 7.0 min.", "r²SCAN single point for the elastic constants, 10 runs (4 atoms): from 2 s (486 k-points) to 8 s (5,733 k-points) on 4 vCPUs (AMD EPYC), summing to 48 s.", "r²SCAN single point for the elastic constants, 2 runs (4 atoms, 5,733 k-points): 14 s each on 16 vCPUs (AMD EPYC).", "B3LYP single point for the elastic constants, 4 runs (4 atoms, 700 k-points): 38 to 90 s each on 16 vCPUs, summing to 3.9 min.", "Together these used 3.9 vCPU-hours."]}}